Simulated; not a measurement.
{"formula": "Y2MgS4", "space_group": "Fd-3m", "property": "point defect", "of": {"defect": "Ca on Y's site"}, "method": {"name": "HSE06 supercell at one k-point, with the atoms held where r²SCAN left them after a search in PBEsol, and corrected for its size", "program": "VASP 6.6.1, with our DFT code for the band gap and the permittivities, and pydefect 0.10.1 for the correction", "known_error": "Only two deep acceptors' levels were checked, which were 0.06 and 0.13 eV deeper than measured; it binds localised holes less deeply than our study in r²SCAN, by up to 2 eV in the widest gaps."}, "notes": ["Charges from +1 to −1 were calculated, in a supercell of 56 atoms whose images lie 11.1 Å apart. There, at one mean-value k-point, away from Γ, VASP relaxed nine defect structures with PBEsol, and then, with r²SCAN, the best at each charge that the defect held. A relaxation stops, often at its first step in the second functional, once it is predicted to gain under 4 meV more in the first or 8 meV in the second, and that gain is counted. One that runs out of steps may have up to 50 meV left. The size correction (after Kumagai and Oba) uses a static permittivity of 11.8.", "This Ca has no valence electron left to give once the defect's charge is −1, so at +1 the further holes are on the host's atoms. Only the nearest neighbours are listed, so longer bonds may be left out.", "The remaining notes are on the crystal's structure and ground state.", "The gap in r²SCAN is typically 20 to 30% too narrow, by our tests."], "caution": "Some of these results are doubtful; see the notes after them.", "structure": {"origin_choice": 2, "cell": {"a": 11.141}, "sites": [["Y", "16c", 0, 0, 0], ["Mg", "8b", 0.375, 0.375, 0.375], ["S", "32e", 0.2456, 0.2456, 0.2456]], "relaxed_in": "r²SCAN", "starting_structure": "a calculated one from the Materials Project"}, "values": {"host_band_gap_eV": 2.78, "stable_charges": null, "transition_levels": [{"charges": "+1/-1", "above_valence_band_eV": null, "below_conduction_band_eV": null}]}, "ground_state": {"method": "r²SCAN", "program": "our DFT code", "energy_above_hull_meV_per_atom": 11, "magnetic_order": "none"}, "notes_on_the_results": {"notes": ["VASP then ran HSE06 on three of the defect's structures and on the perfect cell, with the atoms held. Those are the states that were stable in r²SCAN or might become so, and the hybrid hasn't tested any other charge. The valence-band top is the perfect cell's highest level, moved by r²SCAN's step from its k-point to the true top, and the gap of 2.8 eV is HSE06's by our DFT code.", "As the Fermi level rises through the gap, the defect's charge seems to go from +1 to −1. (+1/−1) isn't settled: at a charge of 0, the study in r²SCAN, with self-interaction taken out, traps its hole, and the hybrid binds it less than that study does, and by under 0.6 eV if at all, on a structure from that study. Whatever that state's energy, the charges +1 and −1 cross 0.32 eV above the valence-band top and 2.46 eV below the conduction-band bottom, so the acceptor level is at least that deep. The charge of +1 may not be stable at all, since the state at a charge of 0 may lie lower.", "Counting from the valence-band top, the study from r²SCAN's energies, in the same gap, has (0/−1) at 0.50 eV. That study's energy at a charge of 0 isn't plain r²SCAN's, whose self-interaction tends to spread a carrier. The trapped hole's energy is taken from its orbital, as calculated in the same structure without that carrier.", "At a charge of −1, it has 6 S at 2.81 Å, where Y had 6 S at 2.74 Å. At a charge of +1, it has 6 S at 2.68 to 2.96 Å, where Y had 6 S at 2.74 Å, and lies 0.6 Å off the site, and 2 Mg atoms have moved 1.0 Å away from the defect's site, and two S have formed a bond of 2.15 Å.", "With self-interaction taken out, the study in r²SCAN traps a hole 0.50 eV from the valence-band top, at a charge of 0. Methods can differ by half an eV or more on such a carrier, even on one structure.", "These further numbers aren't settled. A state at a charge of 0 isn't counted, since a carrier is bound less than in r²SCAN with its self-interaction taken out. If it is counted, then by HSE06's own states, at +1, 0 and −1, the metastable (0/−1) lies 0.20 eV above the valence-band top. The energy of so spread a hole depends on the cell. At its one k-point, the perfect crystal's highest filled level lies 0.08 eV below the valence-band top, and the hole gains up to 0.09 eV by exchange with itself.", "No starting structure put a second hole into the first one's distortion, so a state with two may lie lower than any here, which would deepen its level or add one.", "HSE06 often makes so wide a gap too narrow, by a few tenths of an eV or, in the widest, by over 2 eV, so levels may lie further from one edge or both than is given, and one just inside the true gap may be missed."]}, "run_times": {"this_property": ["Our DFT code, r²SCAN single point (14 atoms, 3×3×3 k-mesh): 5 s on 4 vCPUs (Intel Xeon).", "Our DFT code, HSE06 single point (14 atoms, 3×3×3 k-mesh): 12 s on 16 vCPUs (AMD EPYC).", "Our DFT code, r²SCAN single point with band energies (14 atoms, 4×4×4 k-mesh, bands at 4 k-points): 7 s on 4 vCPUs (Intel Xeon).", "Our DFT code, r²SCAN DFPT Γ-point phonons, permittivity and Born charges with their ground state (14 atoms, 4×4×4 k-mesh, further k-points of its own for the field's response): 35 s on 16 vCPUs (AMD EPYC).", "pydefect, finite-size charge corrections, 14 runs: 2 to 3 s each on 4 vCPUs (AMD EPYC), summing to 39 s.", "Its runs, timed or not, include those on the perfect crystal, and the semilocal search for the defect's structures."]}}